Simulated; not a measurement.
{"formula": "CsGeTaS5", "space_group": "P-1", "property": "spin–orbit splittings at the band edges", "method": {"name": "r²SCAN with spin–orbit coupling", "program": "dft", "known_error": "In our tests on 11 semiconductors with no atom heavier than tellurium, r²SCAN's split-off energies were typically 5% under the measured ones (in Carrier and Wei, arXiv:cond-mat/0403409), while its gaps are usually too narrow, and its spin splittings have had only one test against measurement (Sakano et al., arXiv:1205.3005)."}, "notes": ["The bands, and so the gap, were made self-consistent with spin–orbit coupling, with no atom moved.", "The crystal has an inversion, which with time reversal keeps every level twofold, so no band's spins are split.", "Coordinates of k are in the reciprocal axes of the conventional cell.", "The remaining notes are on the crystal's structure and ground state.", "The gap in r²SCAN+rVV10 is typically 20 to 30% too narrow, by our tests."], "values": {"r²SCAN_gap_without_the_coupling_eV": 1.23, "r²SCAN_gap_with_the_coupling_eV": 1.23, "valence_top_at": "near k = (0.18, 0.02, 0.06)", "conduction_bottom_at": "Γ", "valence_spin_splitting_meV": 0, "valence_spin_splitting_coefficient_α_eV_Å": 0, "conduction_spin_splitting_meV": 0, "conduction_spin_splitting_coefficient_α_eV_Å": 0}, "measured": ["Measured on CsTaGeS5 (triclinic): band gap 1.99 eV."], "structure": {"cell": {"a": 7.036, "b": 7.181, "c": 9.189, "alpha": 69.43, "beta": 77.63, "gamma": 74.09}, "sites": [["Cs", "2i", 0.0921, 0.3666, 0.3175], ["Ge", "2i", 0.4786, 0.7036, 0.3749], ["Ta", "2i", 0.2606, 0.9712, 0.9949], ["S", "2i", 0.0671, 0.7736, 0.9663], ["S", "2i", 0.1918, 0.8695, 0.2897], ["S", "2i", 0.2832, 0.1265, 0.7054], ["S", "2i", 0.4261, 0.6162, 0.6396], ["S", "2i", 0.4268, 0.2467, 0.9945]], "relaxed_in": "r²SCAN+rVV10", "starting_structure": "a calculated one from the Materials Project"}, "ground_state": {"method": "r²SCAN+rVV10", "program": "dft", "energy_above_hull_meV_per_atom": 0, "magnetic_order": "none"}, "notes_on_the_results": {"notes": ["Without the coupling, neither edge is a threefold level that lies clear of the other bands, so no split-off energy is given."]}, "run_times": {"this_property": ["r²SCAN single point (16 atoms, 24 k-points): 12 s on 4 vCPUs (AMD EPYC).", "r²SCAN single point (16 atoms, 112 k-points): 14 s on 16 vCPUs (AMD EPYC).", "r²SCAN single point with band energies, 2 runs (16 atoms, 24 k-points): 8 s (bands at 22 k-points) and 11 s (bands at 105 k-points) on 16 vCPUs (AMD EPYC).", "r²SCAN single point with band energies (16 atoms, 24 k-points, bands at 15 k-points): 14 s on 4 vCPUs (AMD EPYC).", "r²SCAN+SOC single point with band energies (16 atoms, 24 k-points, with a search for the band edges over many further k-points): 21 s on 16 vCPUs (AMD EPYC).", "Together these used 16 vCPU-minutes."]}}